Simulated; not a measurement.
{"formula": "CrCo2Ir", "space_group": "Amm2", "property": "magnetocrystalline anisotropy and orbital moments", "method": {"name": "r²SCAN with spin–orbit coupling, in the projected form, by second variation, summed by tetrahedra, without the spins' canting", "program": "dft", "known_error": "On 20 ferromagnetic metals in our tests, given their measured structures and orders, it had the measured easy direction for 16 and the anisotropy constant within a factor of two for 10, but another order can reverse its sign. r²SCAN has no unique form for spins that can tilt. On 60 random magnets with small cells, in the DFT code but with smearing, older PAW data and coarser k-meshes, the spin–orbit part in its multicollinear form, which we trust less, differed from the projected form's by a median of 21%, and had the other sign for 6."}, "notes": ["The anisotropy field is 2K/M, the magnetic hardness is √(K/μ₀M²), and the bound on the energy product is for a coercivity as large as that field.", "With so heavy an element, second variation can be a third off a self-consistent result.", "The anisotropy is for 0 K, and includes the dipolar energy. We haven't tested the orbital moments against measurements.", "The remaining notes are on the crystal's structure and ground state.", "r²SCAN puts the magnetic metals Cr, Fe and Co too low in energy beside many of their compounds, so one that has been made can seem unstable, most of all where that element is among its competing phases.", "r²SCAN can give a metal moments that are too large, or that the real one lacks, and can choose the wrong order."], "structure": {"cell": {"a": 4.156, "b": 5.327, "c": 8.887}, "sites": [["Cr", "2a", 0, 0, 0], ["Cr", "2b", 0.5, 0, 0.3236], ["Co", "2a", 0, 0, 0.4937], ["Co", "2b", 0.5, 0, 0.8256], ["Co", "4d", 0, 0.2344, 0.7485], ["Ir", "4e", 0.5, 0.2446, 0.5776]], "relaxed_in": "r²SCAN", "starting_structure": "a calculated one from the Open Quantum Materials Database"}, "values": {"anisotropy_constant_MJ_per_m3": 3.27, "anisotropy_energy_meV_per_magnetic_atom": 0.33, "easy_axis": "a", "hard_axis": "b", "direction_is_clear_of_the_k_point_error": true, "anisotropy_field_T": 39, "magnetic_hardness_parameter": 9.62, "bound_on_the_energy_product_kJ_per_m3": 9, "spin_magnetisation_T": 0.21, "orbital_moments_μB": {"spins along a": {"Cr1": -0.002, "Cr2": 0.02, "Co1": 0.088, "Co2": 0.081, "Co3": 0.089, "Ir": 0.09}, "spins along c": {"Cr1": 0.05, "Cr2": 0.002, "Co1": 0.08, "Co2": 0.076, "Co3": 0.099, "Ir": 0.106}}}, "ground_state": {"method": "r²SCAN", "program": "dft", "energy_above_hull_meV_per_atom": 100, "magnetic_order": "ferrimagnetic"}, "notes_on_the_results": {"notes": ["In the calculated order, spins are parallel out to 2.52 Å, and opposed in all of the Co3–Cr1 pairs at 2.56 Å and in all of the Co1–Cr2 pairs at 2.57 Å. An element's sites are numbered as they come in the structure. The real crystal's pattern can be another.", "Spin–orbit coupling is added to the collinear state by second variation. In r²SCAN the spin moments within atomic spheres are Cr1 −2.67, Cr2 −2.83, Co1 1.81, Co2 1.71, Co3 1.83, Ir 0.47 μB. The magnetic atoms are taken to be those of Cr1, Cr2, Co1, Co2 and Co3.", "The easiest direction is a. Spins along c cost 0.334 meV per magnetic atom more, and along b, the hardest, 0.906. The barrier between the first two is K = 3.27 MJ/m³, to within about 0.15 from the k-points and how they are summed.", "In meV per magnetic atom, the energy along c less that along a is made of +0.318 from spin–orbit coupling in second variation with smearing, +0.016 from removing the smearing and +0.000 from the dipolar fields between the atoms (without a sample's shape). Half the change in each element's spin–orbit energy is Cr +0.027, Co −0.093, Ir +0.372. That splits what two elements cause together equally between them, and would add up to the first part if second order were exact.", "Orbital moments are means over a site's atoms, projected on orthogonalised (Löwdin) atomic orbitals, in second variation, and positive where parallel to the atom's spin.", "The dipolar part is summed over the spin density of the run without spin–orbit coupling. It leaves out each atom's field on itself, taking an atom to be all the points that lie nearest to it.", "In its projected form, r²SCAN sees the spin density only along the direction that is being tested, so a tilt of the spins away from that direction has no exchange field. Symmetry lets the spins cant when they lie along some of these directions. The projected form leaves out the energy of that canting, which can exceed the whole anisotropy, and reverse its sign.", "The finest k-mesh has 11,907 points. The directions' energies are summed on it by tetrahedra, which have no smearing but converge more slowly with the k-mesh. The density, the spin and orbital moments and the elements' shares have a Gaussian smearing of 0.1 eV. The PAW data and the cutoff, of 627 eV, are the defaults of the DFT code."]}, "run_times": {"this_property": ["r²SCAN single point (8 atoms, 441 k-points, spin-polarised): 61 s on 4 vCPUs (Intel Xeon).", "NumPy and SciPy, dipolar sum over the spin density: 4 s on 4 vCPUs (Intel Xeon).", "r²SCAN single point with force-theorem magnetic anisotropy, continued from the converged state, 2 runs (8 atoms, 441 k-points, spin-polarised): 9.6 min (3,528-point k-mesh for the non-self-consistent bands) and 24 min (11,907-point k-mesh for the non-self-consistent bands) on 4 vCPUs (Intel Xeon).", "Together these used 2.3 vCPU-hours."]}}